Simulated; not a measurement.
{"material": "amorphous Fe₆₉Si₁₅B₁₁W₅", "nominal_atomic_percent": {"B": 11.0, "Fe": 69.0, "Si": 15.0, "W": 5.0}, "how_its_cells_were_made": "The learned potential PET-OMat-S 1.0 cooled 4 melts of about 100 atoms (starting temperature 2500 to 2700 K) at 69 to 74 K/ps, with its pressure corrected to DFT's, to 45% of their starting temperature, and then to 300 K in a few ps. VASP, in r²SCAN at one k-point, with collinear spin from a ferromagnetic start, then relaxed each glass's atoms and volume at 0 K. So fast a quench leaves more disorder than a real glass has, and the composition may really crystallise or unmix.", "cell": "Number 3 of 4. One cell's values scatter about the glass's.", "atoms_in_the_cell": {"B": 10, "Fe": 68, "Si": 15, "W": 5}, "structure": {"method": "A learned potential's quench, relaxed in r²SCAN by VASP.", "cubic_cell_side_angstrom": 10.367, "positions_angstrom": {"B": [[9.26, 3.47, 0.49], [4.22, 0.91, 7.22], [5.9, 6.31, 5.62], [7.9, 3.95, 4.21], [8.57, 2.37, 9.71], [9.28, 1.05, 5.43], [6.49, 10.24, 5.73], [5.82, 0.3, 9.85], [0.02, 5.41, 8.89], [6.88, 2.47, 4.13]], "Fe": [[9.21, 5.74, 0.24], [2.62, 1.59, 5.92], [4.98, 6.01, 1.32], [0.14, 2.68, 2.08], [2.12, 9.01, 4.94], [9.26, 10.28, 2.1], [9.83, 7.29, 8.65], [0.29, 9.04, 0.45], [5.44, 9.64, 3.72], [7.99, 1.96, 1.5], [4.29, 7.61, 5.06], [10.36, 1.51, 10.35], [6.89, 8.29, 5.52], [10.26, 5.56, 6.6], [5.94, 6.98, 3.52], [4.24, 6.39, 9.12], [4.17, 9.29, 8.92], [7.34, 6.47, 1.71], [0.04, 9.99, 8.58], [2.13, 2.5, 3.32], [4.39, 9.66, 6.07], [2.43, 10.14, 7.57], [9.59, 9.18, 4.58], [5.58, 7.56, 7.46], [9.38, 1.74, 7.71], [8.73, 4.5, 2.27], [0.24, 6.88, 4.35], [0.79, 8.17, 6.79], [3.19, 7.84, 7.18], [4.11, 5.53, 6.7], [1.97, 4.59, 4.29], [8.63, 4.29, 8.68], [0.44, 2.67, 5.71], [1.52, 0.53, 1.86], [1.85, 5.99, 8.16], [6.91, 6.3, 9.54], [7.63, 0.42, 4.08], [4.13, 1.51, 9.16], [6.11, 10.2, 7.76], [7.59, 6.07, 6.99], [3.25, 7.88, 0.5], [8.6, 3.83, 6.28], [0.51, 3.65, 7.95], [2.18, 0.03, 10.07], [4.49, 2.96, 7.08], [1.01, 6.67, 0.27], [9.0, 2.29, 3.87], [2.95, 3.85, 8.73], [6.08, 4.65, 7.94], [0.79, 4.1, 10.3], [4.31, 0.05, 0.99], [4.9, 4.13, 10.04], [5.35, 1.64, 2.96], [0.64, 0.71, 4.03], [3.07, 9.19, 2.58], [10.0, 4.48, 4.25], [4.37, 5.45, 4.21], [7.98, 6.04, 4.46], [9.58, 7.25, 2.25], [7.31, 1.83, 6.27], [7.79, 8.32, 8.25], [5.25, 1.41, 5.32], [6.72, 10.18, 1.57], [6.05, 8.51, 10.07], [7.21, 4.06, 0.3], [8.44, 9.99, 6.71], [3.77, 4.0, 2.31], [6.19, 4.2, 5.44]], "Si": [[5.14, 8.28, 1.83], [1.75, 8.29, 9.01], [0.57, 0.2, 6.33], [5.48, 2.19, 0.76], [1.63, 1.76, 8.56], [0.82, 8.78, 2.85], [2.87, 5.24, 0.48], [8.41, 8.14, 0.31], [3.38, 0.58, 3.96], [2.26, 4.03, 6.51], [7.72, 8.48, 3.21], [2.18, 6.54, 5.56], [0.72, 5.19, 2.19], [4.05, 3.2, 4.57], [9.05, 7.61, 6.22]], "W": [[6.66, 2.2, 8.75], [2.65, 6.71, 2.83], [8.11, 0.12, 9.69], [2.65, 2.54, 0.71], [6.23, 4.12, 2.68]]}}, "density": {"method": "The volume that VASP's r²SCAN gave after the learned potential's quench.", "known_error": "Against 31 measured amorphous metals it was 3% high on average, and its root-mean-square error in a change was 9%.", "g_per_cm3": 7.82}}